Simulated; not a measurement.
{"formula": "LiMg14MnO16", "space_group": "Pmmm", "property": "magnetocrystalline anisotropy and orbital moments", "method": {"name": "r²SCAN with spin–orbit coupling, in the projected form, by second variation", "program": "dft", "known_error": "Our tests hardly cover such a crystal, and so don't give its error. r²SCAN has no unique form for spins that can tilt. On 60 random magnets with small cells, in the DFT code but with older PAW data and coarser k-meshes, the spin–orbit part in its multicollinear form, which we trust less, differed from the projected form's by a median of 21%, and had the other sign for 6. In the projected form, second variation came within 10% of self-consistent runs for 56 of the 58 of those that had both."}, "notes": ["These values belong to the calculated collinear order, which may well not be the real one, and another order would have others.", "The anisotropy is for 0 K, and includes the dipolar energy. We haven't tested the orbital moments against measurements.", "An element's sites are numbered as they come in the structure.", "The remaining notes are on the crystal's structure and ground state.", "In our tests on oxides, the gap in r²SCAN with a U missed measured ones by 0.5 eV on average, and was about as often too wide as too narrow.", "r²SCAN+U can choose the wrong magnetic order, or give one to a crystal that really has none."], "caution": "Some of these results are doubtful; see the notes after them.", "structure": {"cell": {"a": 4.206, "b": 8.375, "c": 8.426}, "sites": [["Li", "1a", 0, 0, 0], ["Mg", "1c", 0, 0, 0.5], ["Mg", "1g", 0, 0.5, 0.5], ["Mg", "2o", 0.5, 0.2421, 0], ["Mg", "2p", 0.5, 0.2477, 0.5], ["Mg", "2s", 0.5, 0, 0.2443], ["Mg", "2t", 0.5, 0.5, 0.2523], ["Mg", "4u", 0, 0.2448, 0.2507], ["Mn", "1e", 0, 0.5, 0], ["O", "1b", 0.5, 0, 0], ["O", "1d", 0.5, 0, 0.5], ["O", "1f", 0.5, 0.5, 0], ["O", "1h", 0.5, 0.5, 0.5], ["O", "2m", 0, 0.2715, 0], ["O", "2n", 0, 0.2523, 0.5], ["O", "2q", 0, 0, 0.254], ["O", "2r", 0, 0.5, 0.2495], ["O", "4v", 0.5, 0.2515, 0.2486]], "relaxed_in": "r²SCAN+U (U = 1.7 eV on Mn)", "starting_structure": "a calculated one from the Materials Project"}, "values": {"anisotropy_constant_MJ_per_m3": 0.015, "anisotropy_energy_meV_per_magnetic_atom": 0.027, "easy_axis": "a", "hard_axis": "b", "direction_is_clear_of_the_known_error": false, "spin_magnetisation_T": 0.16, "orbital_moments_μB": {"spins along a": {"Mn": -0.014}, "spins along c": {"Mn": -0.013}}}, "ground_state": {"method": "r²SCAN+U", "program": "dft", "energy_above_hull_meV_per_atom": 14, "magnetic_order": "ferromagnetic", "kind_of_order_is_decided_in_this_method": false}, "notes_on_the_results": {"notes": ["These values may be far off, even in sign, since it is an insulator whose Mn has 4 of one spin's d orbitals, and none of the other's, over 80% full.", "Spin–orbit coupling is added to the collinear state by second variation. In r²SCAN the spin moments within atomic spheres are Mn 3.29, O3 0.07, O8 0.04 μB. This calculation leaves out the U, so its moments and gap differ from the ground state's. Without spin–orbit coupling, and on a rough k-mesh, the gap is about 0.5 eV.", "The easiest direction comes out as a. Spins along c cost 0.027 meV per magnetic atom more, and along b, the hardest, 0.672. The barrier between the first two is K = 0.0147 MJ/m³. K is less than semilocal functionals usually miss by in an insulator, so which direction is easier isn't settled.", "In meV per magnetic atom, the energy along c less that along a is made of −0.0077 from spin–orbit coupling in second variation and +0.0349 from the dipolar fields between the atoms (without a sample's shape). Half the change in each element's spin–orbit energy is Li +0.0000, Mg −0.0002, Mn −0.0126, O +0.0045. That splits what two elements cause together equally between them, and would add up to the first part if second order were exact.", "Orbital moments are means over a site's atoms, projected on orthogonalised (Löwdin) atomic orbitals, in second variation, and positive where parallel to the atom's spin.", "The anisotropy field 2|K|/M would be 0.235 T and the hardness 0.87, but no field, magnetic hardness or energy product is given as a value, since K's sign isn't settled.", "The dipolar part is summed over the spin density of the run without spin–orbit coupling. It leaves out each atom's field on itself, taking an atom to be all the points that lie nearest to it. With touching spheres as the atoms, it would be +0.0366 meV per magnetic atom, in place of +0.0349.", "In its projected form, r²SCAN sees the spin density only along the direction that is being tested, so a tilt of the spins away from that direction has no exchange field.", "The finest k-mesh has 576 points, with a smearing of 0.05 eV. The directions are compared by their free energies at that smearing. The PAW data and the cutoff, of 594 eV, are the defaults of the DFT code.", "The remaining notes are on the crystal's structure and ground state.", "The magnetic order is undecided, since the lowest states are too close to rank with confidence.", "The gap depends on the order: in r²SCAN+U and on the same k-points, another state, with opposed spins and no net moment, has a gap that is 0.09 eV wider."]}, "run_times": {"this_property": ["r²SCAN single point (32 atoms, 72 k-points, spin-polarised): 48 s on 8 vCPUs (Intel Xeon).", "NumPy and SciPy, dipolar sum over the spin density: 29 s on 8 vCPUs (Intel Xeon).", "r²SCAN single point with force-theorem magnetic anisotropy, continued from the converged state (32 atoms, 72 k-points, 576-point k-mesh for the non-self-consistent bands, spin-polarised): 33 min on 8 vCPUs (Intel Xeon).", "Together these used 4.6 vCPU-hours."]}}